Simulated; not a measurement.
{"formula": "Sr2MgZn3Sn4", "space_group": "P-4m2", "property": "optical response and colour of a metal", "method": {"name": "r²SCAN", "program": "dft", "known_error": "In our tests on 21 metals, its reflectance near 633 nm missed the measured one by 4 percentage points in the median, but by 19 to 28 in copper, TiN and AuAl₂, and in an earlier test by 38 in VN."}, "notes": ["The spectrum is that of independent particles, without local fields or spin–orbit coupling. The free electrons' damping isn't calculated, but taken as 0.1 eV. The transitions between bands are smeared by 0.1 eV, and their lifetimes, which would smooth peaks and dips, are left out.", "A reflectance is a flat surface's at normal incidence, and the colour is that of its mirror reflection in daylight. They and ε are means over polarisations. The film is free-standing and has that mean ε, and the sunlight is AM1.5G. The sphere is far smaller than the wavelength, and a value for a range is a mean over photon energy.", "The lowest plasmon is taken as the first energy at which ε₁ rises through zero with an ε₂ under 2, or under 5 if that zero is sharp. The strongest peak of energy loss can lie far higher. Over 8 eV ε₁ often grazes zero, so the plasmon can be many eV wide, and another zero could have counted. Its energy hasn't been tested against measurement."], "values": {"unscreened_plasma_energy_of_free_electrons_eV": 4.48, "least_unscreened_plasma_energy_over_polarisations_eV": 1.3, "polarisation_of_plasmon_and_onset": "across c", "lowest_plasmon_eV": 12.05, "interband_onset_eV": null, "reflectance_percent": {"450 nm": 59, "550 nm": 55, "633 nm": 49, "650 nm": 48}, "permittivity_at_633_nm": {"ε1": 11, "ε2": 22}, "interband_ε2": {"0.5 eV": 19, "0.75 eV": 15, "1 eV": 11, "1.25 eV": 8.5, "1.5 eV": 15, "2 eV": 22, "3 eV": 20, "5 eV": 5.0}, "colour_CIELAB": {"L*": 78, "a*": -2, "b*": -5, "C*": 5}, "sunlight_absorbed_by_an_opaque_piece_percent": 45, "daylight_through_a_10_nm_film_percent": 17, "width_of_hyperbolic_range_eV": 0.76, "absorption_of_a_small_sphere_in_water_um2_per_um3": {"400 to 700 nm": 10, "700 to 1350 nm": 6.6}, "mean_interband_ε2_from_800_to_2500_nm": 13}, "structure": {"cell": {"a": 4.658, "c": 11.586}, "sites": [["Sr", "2g", 0, 0.5, 0.255], ["Mg", "1a", 0, 0, 0], ["Zn", "1b", 0.5, 0.5, 0], ["Zn", "2g", 0, 0.5, 0.6339], ["Sn", "1c", 0.5, 0.5, 0.5], ["Sn", "1d", 0, 0, 0.5], ["Sn", "2g", 0, 0.5, 0.8597]], "relaxed_in": "r²SCAN", "starting_structure": "a calculated one from the Alexandria database"}, "ground_state": {"method": "r²SCAN", "program": "dft", "energy_above_hull_meV_per_atom": 7, "magnetic_order": "none"}, "notes_on_the_results": {"notes": ["The free electrons' plasma energy is 4.48 eV (5.4 across c and 1.3 along c). The plasmon is given for light polarised across c, where the crystal conducts best. That polarisation's ε₁ first rises through zero at 1.34 eV, but with an ε₂ of 11 that is too damped to count as a plasmon. The lowest zero that is sharp, or has little loss, is the plasmon at 12.05 eV.", "Up to 8 eV, the mean ε₂ of the transitions between bands has a local peak of 27 at 2.3 eV. For light polarised across c, the ε₂ of the transitions between bands is already over 1 at 0.3 eV, the lowest energy that is looked at, so no onset is given. A clear window, in which it stays under 1 just above the plasmon, is looked for only where the plasmon lies under 5 eV.", "At 633 nm, by axis, ε is 8.0 + 15i across c and 16 + 36i along c. Depending on the polarisation, it reflects 44% across c and 59% along c, a contrast of 15 points.", "Between 0.5 and 5 eV, a small sphere of it in water absorbs with its most prominent peak at 1.27 eV, where its cross-section for each volume is 9.3 μm² per μm³ and ε is −3.0 + 10i for the polarisation that absorbs most. By 5 eV that cross-section has risen further, to 90. The sphere's plasmon needs ε₁ near −3.5 and a small ε₂.", "From 0.35 eV to 1.11 eV the crystal is hyperbolic: ε₁ is negative for one polarisation and positive for another, and in both larger in size than ε₂. The loss matters least at 0.48 eV, where ε is −117 + 48i across c and 24 + 16i along c. Its lower end is set by the positive ε₁, and just beyond it ε is 17 + 17i along c. Its upper end is set by the negative ε₁, and just beyond it ε is −11 + 11i across c."]}, "run_times": {"this_property": ["r²SCAN single point with independent-particle optics (10 atoms, 256 k-points, 128-point k-mesh for the optics, 143 bands, k·p interpolation between the k-points): 2.1 min on 4 vCPUs (AMD EPYC)."]}}